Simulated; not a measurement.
{"property": "core-level binding energies and their shifts (XPS)", "surface": "β-Si₃N₄(0001) with 6.0 F and 6.0 NH per nm²", "species": "O (oxygen atom), adsorbed whole. It is bonded to 1 N and 1 Si of the surface. Within the slab 1 Si–N bond opened.", "structure_from": "r²SCAN+rVV10 in our DFT code relaxed it, after a search with a learned potential. It's the lowest structure found in which the adsorbate stays whole, and its reactions, which may lead lower, weren't searched for. In that functional it lies at -2.44 eV from the clean slab and the free adsorbate.", "series": ["Core levels after adsorption of single atoms on β-Si₃N₄(0001) with 6.0 F and 6.0 NH per nm², changing the element", "Core levels after adsorption of OHx on β-Si₃N₄(0001) with 6.0 F and 6.0 NH per nm², changing the number of H", "Core levels after adsorption of O on β-Si₃N₄(0001), changing how the surface is ended"], "slab": "The slab was cut from the bulk crystal, with five atomic planes. Its lowest layers are held at the bulk's places, and their cut bonds are capped with H. Its top was annealed with the learned potential PET-MAD-S 1.6, and r²SCAN+rVV10 then chose among several forms. Here its cell has 45 Si, 60 N, 27 H, 9 F and O in all, on 1.50 nm², which makes 0.67 of the added species per nm². The crystal's own narrow channels run straight through the slab, to its held back. Its lowest empty level lies at its back.", "definition": "A binding energy is the energy that takes one electron out of that atom's core shell, with the other electrons relaxed and the nuclei held, as in the main line of an X-ray photoelectron spectrum (XPS). It counts from the clean face's vacuum level, with the substrate's own lines held where they are on the clean face, as spectra are aligned in practice. A measured spectrum counts from the sample's Fermi level, and so lies several eV lower, so it's the distances between the lines here, the substrate's included, that compare with one. A shift is this line less the other, so that a positive one is a higher binding energy. Its initial-state part is the change in the depth of the shell's Kohn–Sham level without a hole, and its final-state part is the rest, which is negative where the hole is better screened. Satellites, multiplets and vibrations are left out.", "method": "Plane-wave PAW DFT in VASP 6.6.1, in r²SCAN, HSE06 and PBEsol, all on that one structure, with a cutoff of 450 eV, real-space projectors, Gaussian smearing of 0.05 eV, the Γ point, and the Coulomb kernel cut off across the vacuum. The PAW files are Si_GW, N_GW, H, F and O. Each energy is the difference of two self-consistent total energies, with and without the hole (ΔSCF). The hole is spherical and has no spin, and the rest of the core is frozen. The runs have no spin. The electron leaves the slab. Our own classical correction turns the thin slab, with a hole in every cell, into a thick solid with one hole. It treats the hole as a charge in a layered dielectric (after Komsa and Pasquarello, Phys. Rev. Lett. 110, 095505, 2013), whose permittivity is the slab's own answer to a field in r²SCAN. With a hole the bands' fillings are held, with few or no empty bands, so VASP's warnings of too few bands and of their order are expected. The energy is minimised until a step gains under 3 meV, or for at most 16 steps (twice, if those still gain over 30), in PBEsol from the ground state's orbitals, and then in each other functional from the last one's. That aims at the state which grows out of the ground state, though where the hole pulls an empty level down, electrons can drift into it. Charges are Bader's, from critic2, and count the hole's own. They're only a rough guide to a shift, since a hole makes its atom's basin swell, and the border between two atoms of one element moves easily. So a species' gain of Bader electrons overstates what the hole draws from the slab, most of all where its atom is bonded to the surface. A bond here is a distance within about 0.4 Å of the sum of two covalent radii.", "scale": "The calculation gives only differences, so each functional is made to match one measured line of each element, which no shift depends on: O 1s at 539.9 eV in H2O gas (as given by Ozaki et al., 2016); Si 2p3/2 at 107.1 eV in SiH4 gas (our estimate from the 107.3 eV that Ozaki et al., 2016 give for Si 2p, which we take for the doublet's centre); N 1s at 405.52 eV in NH3 gas (as given by Jana and Herbert, 2023).", "known_errors": "Our lab check was on OH, water and small molecules on oxides, half of them on TiO₂. r²SCAN missed 14 measured shifts between two lines of one element in one sample by 0.30 eV on average, or 11% of their mean size (HSE06 by 0.31 eV and PBEsol by 0.29 eV), and by 1.1 at most, and had the right sign in 14 of the 14 of 0.2 eV or more. It missed 4 distances between lines of unlike elements by 0.34 eV on average, or 0.16% (HSE06 by 0.26 eV and PBEsol by 0.53 eV), and by 0.5 at most. That met our own marks. It had no case like this one, with such a species on this sort of substrate, so these values' errors may be larger. On the molecules by which we chose the PAW files, r²SCAN's shifts differed on average from those of all-electron PySCF, whose whole core relaxes, by 0.03 eV for O (2%; 8 molecules; 0.05 eV in the final-state part alone), 0.18 eV for Si (7%; 6 molecules; 0.11 eV in the final-state part alone) and 0.04 eV for N (1%; 8 molecules; 0.02 eV in the final-state part alone). In tests on a few insulators and semiconductors, a line moved by 0.03 eV on average and 0.16 at most with the holes twice as far apart, at the same coverage (21 holes, in PBEsol); by 0.03 eV on average and 0.10 at most with a thicker slab (9 holes, in PBEsol); by 0.01 eV on average and 0.08 at most with a finer k-mesh (15 holes, in PBEsol); by 0.03 eV on average and 0.13 at most with a cutoff of 600 eV and exact projectors (9 holes, in r²SCAN). Between our thin slabs of one compound, the distance of the substrate's own lines from each other varies by up to about 0.4 eV (0.7 in SrTiO₃). No shift of a surface species from a free molecule was checked against measurements, and such a one also has the error of the face's vacuum level. The lines are for this coverage, and include the field of the species in the other cells. In three PBEsol tests outside metals, a quarter of the coverage moved a line by 0.14 to 0.37 eV, or 14 to 27% of the species' change to the vacuum level. A line also depends on its structure: bonds 0.02 Å shorter moved one molecule's Hf 4f by 0.22 eV.", "substrate": {"about": "Its own lines are of a hole on one atom near the clean slab's middle, which is only 4 Å under its outermost atoms, moved by their initial-state shifts to the mean of that element's atoms there.", "binding_energy_eV": {"Si 2p3/2": {"r²SCAN": 106.79, "HSE06": 106.86, "PBEsol": 106.63}, "N 1s": {"r²SCAN": 402.71, "HSE06": 402.8, "PBEsol": 402.81}}, "standard_deviation_of_those_atoms'_levels_in_r²SCAN_eV": {"Si": 0.01, "N": 0.11}, "electronic_permittivity_in_the_slab's_middle_in_r²SCAN": 4.0, "change_of_the_vacuum_level_from_the_clean_face's_in_r²SCAN_eV": 0.11}, "lines": [{"line": "O 1s", "atom": "O1", "which_is": "O, bonded to N and Si of the surface", "atoms_like_it_with_itself": 1, "bond_lengths_ang": {"surface N": [1.44], "surface Si": [1.64]}, "height_over_the_clean_face's_outermost_heavy_atom_ang": -0.5, "binding_energy_eV": {"r²SCAN": 537.75, "HSE06": 537.83, "PBEsol": 537.78}, "shifts": [{"from": "free H2O's O bonded to 2 H", "eV": {"r²SCAN": -2.15, "HSE06": -2.07, "PBEsol": -2.12}, "initial-state_part_in_r²SCAN_eV": 1.1, "final-state_part_in_r²SCAN_eV": -3.25}], "in_r²SCAN": {"bader_charge_without_and_with_the_hole_e": [-0.97, -0.56], "species'_gain_of_bader_electrons_with_the_hole": 0.59, "correction_for_the_hole's_images_already_included_eV": 1.91}}, {"line": "Si 2p3/2", "atom": "Si2", "which_is": "surface Si bonded to F and 2 N, and to O of the species", "atoms_like_it_with_itself": 1, "bond_lengths_ang": {"F": [1.6], "N": [1.71, 1.73], "species O": [1.64]}, "height_over_the_clean_face's_outermost_heavy_atom_ang": -1.1, "binding_energy_eV": {"r²SCAN": 107.72, "HSE06": 107.8, "PBEsol": 107.5}, "shifts": [{"from": "the substrate's own line", "eV": {"r²SCAN": 0.93, "HSE06": 0.94, "PBEsol": 0.87}, "initial-state_part_in_r²SCAN_eV": 0.44, "final-state_part_in_r²SCAN_eV": 0.49}], "in_r²SCAN": {"bader_charge_without_and_with_the_hole_e": [3.15, 3.24], "correction_for_the_hole's_images_already_included_eV": 1.89}}, {"line": "N 1s", "atom": "N3", "which_is": "surface N bonded to H and Si, and to O of the species", "atoms_like_it_with_itself": 1, "bond_lengths_ang": {"H": [1.01], "Si": [1.73], "species O": [1.44]}, "height_over_the_clean_face's_outermost_heavy_atom_ang": -1.2, "binding_energy_eV": {"r²SCAN": 404.97, "HSE06": 405.07, "PBEsol": 405.01}, "shifts": [{"from": "the substrate's own line", "eV": {"r²SCAN": 2.26, "HSE06": 2.28, "PBEsol": 2.21}, "initial-state_part_in_r²SCAN_eV": 1.84, "final-state_part_in_r²SCAN_eV": 0.42}], "in_r²SCAN": {"bader_charge_without_and_with_the_hole_e": [-1.05, -0.95], "correction_for_the_hole's_images_already_included_eV": 1.89}}], "agreement_of_the_functionals": {"shifts_whose_sign_they_agree_on": 3, "shifts_whose_sign_they_disagree_on": 0, "their_mean_span": "0.07 eV, or 4% of the shifts' mean size"}, "clean_face's_top_atoms'_binding_energies_in_r²SCAN_eV": ["Si bonded to F and 3 N, 1.3 Å deep: 107.45", "N bonded to H and 2 Si, 1.3 Å deep: 403.27", "Si bonded to 4 N, 2.7 Å deep: 106.91", "N bonded to 3 Si, 1.1 Å deep: 402.82", "N bonded to 3 Si, 2.7 Å deep: 402.74"], "structure": {"about": "In Å, with z along the outward normal. The atoms with lines are numbered, and the rest of the species and the slab's nearest atoms follow.", "cell_ang": [[13.158, 0.0, 0.0], [-6.579, 11.395, 0.0], [0.0, 0.0, 19.0]], "atoms": ["O1 0.00 0.00 0.00", "Si2 -1.09 1.08 -0.59", "N3 -0.50 -1.15 -0.70", "H -0.62 -1.87 0.00", "F -0.86 2.27 0.46", "N -2.73 0.58 -0.56", "Si 0.14 -1.75 -2.20", "N -0.59 1.58 -2.17", "N -0.58 -3.32 -2.11", "F 1.83 -1.95 0.54", "F -2.94 -1.86 0.54", "Si -3.35 -1.02 -0.75", "N 1.85 -1.88 -2.19", "Si -3.84 1.89 -0.76", "Si 0.47 2.96 -2.17", "N -2.95 3.32 -0.81", "N -0.33 -0.86 -3.62", "N -2.95 -1.87 -2.20", "H -2.55 3.64 0.06", "Si -1.04 0.73 -3.61", "H 1.03 3.20 0.06", "N 1.49 2.90 -0.79", "Si -2.31 -3.47 -2.17", "Si 2.78 -1.91 -0.74", "N -2.76 0.53 -3.62", "H -2.46 -4.01 0.08"]}, "run_times": ["the ground state of a slab in VASP, in PBEsol and then r²SCAN and then HSE06, with its answer to a field (142 atoms): 1,134 s on 16 vCPUs (Intel Xeon).", "a core hole of a slab in VASP, in PBEsol and then r²SCAN and then HSE06, 3 runs (142 atoms): 812 to 912 s each on 16 vCPUs (AMD EPYC, Intel Xeon)."]}